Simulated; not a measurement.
{"formula": "Fe6Zn2B", "space_group": "Fm-3m", "property": "Bader charges", "method": {"name": "r²SCAN, with Bader's analysis of the density", "program": "our DFT code", "known_error": "In our tests on over 100 crystals, our DFT code's and VASP's mean charges of an element differed by 0.01 e in the median, and by about 0.3 e at most, in perchlorates, where our DFT code's match a calculation with all the electrons."}, "notes": ["A Bader charge is not an oxidation state: in a salt it's usually smaller, and in an alloy it also counts how the atoms share the space.", "Our own script averages the atoms' charges, and gives any maximum of the density on a bond between two like atoms of a non-metal or metalloid to those atoms.", "Electrons between the atoms, as in an electride, count as an atom's unless the density has a maximum there.", "The remaining notes are on the crystal's structure and ground state.", "r²SCAN puts the magnetic metals Cr, Fe and Co too low in energy beside many of their compounds, so one that has been made can seem unstable, most of all where that element is among its competing phases.", "r²SCAN can give a metal moments that are too large, or that the real one lacks, and can choose the wrong order."], "values": {"mean_charges_e": {"Fe": 0.15, "Zn": 0.01, "B": -0.92}, "mean_basin_volumes_Å3": {"Fe": 11.7, "Zn": 12.8, "B": 8.8}}, "structure": {"cell": {"a": 7.479}, "sites": [["Fe", "24e", 0.2646, 0, 0], ["Zn", "8c", 0.25, 0.25, 0.25], ["B", "4a", 0, 0, 0]], "relaxed_in": "r²SCAN", "starting_structure": "a calculated one from the Alexandria database"}, "ground_state": {"method": "r²SCAN", "program": "our DFT code", "energy_above_hull_meV_per_atom": 129, "magnetic_order": "ferromagnetic"}, "run_times": {"this_property": ["Our DFT code, r²SCAN single point with Bader charges (9 atoms, 1,024 k-points, spin-polarised): 49 s on 4 vCPUs (Intel Xeon)."]}}